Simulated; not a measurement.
{"formula": "Na2WMoO6", "space_group": "P2_1/c", "property": "refractive index and optical absorption", "method": {"name": "r²SCAN+U by independent particles, moved to HSE06's gap, without excitons, local fields, phonons or spin–orbit coupling", "program": "dft", "known_error": "We have no test on magnets, and in our tests on 54 other crystals with direct gaps over 1.2 eV, it missed the refractive index measured below the gap by 3% on average."}, "notes": ["In a magnet one shift for all transitions is crude, and those within an ion's own shell, which colour many such crystals, are missing. Its magnetic order, with its orbitals, has less symmetry than the given structure, and so adds to any difference between polarisations. Domains, or warmth, would average that part out. If p, d or f levels of W form a band edge, spin–orbit coupling mixes them, which can brighten a weak or forbidden transition, though not one that parity forbids, and can shrink the spread between polarisations.", "Spin–orbit coupling, which is left out, may change the gap and this spectrum.", "The onsets share the error of HSE06's gap. In our one test on a magnet of a 4d or 5d metal HSE06's gap was about 2 eV wider than the measured one, and in 44 magnetic insulators of 3d metals it missed by 0.7 eV on average.", "The remaining notes are on the crystal's structure and ground state.", "The gap in r²SCAN+U may be too narrow, but a U on Mo or W can also open a gap in a crystal that is really a metal.", "r²SCAN+U can choose the wrong magnetic order, or give one to a crystal that really has none."], "caution": "Some of these results are doubtful; see the notes after them.", "values": {"refractive_index_at_long_wavelengths": 2.81, "electronic_permittivity": 7.91, "refractive_index_at_589_nm": 2.77, "refractive_index_at_589_nm_by_polarisation": {"nearly perpendicular to the ab plane": 2.22, "at 42° from a": 3.1, "at 41° from b": 3.13}, "birefringence_at_long_wavelengths": 0.286, "birefringence_at_589_nm": 0.908, "abbe_number": null, "onset_of_direct_absorption_at_1_per_μm_eV": 1.08, "onset_above_band_gap_eV": 0.82, "onset_of_direct_absorption_at_10_per_μm_eV": 1.22, "direct_absorption_at_589_nm_per_μm": 20, "efficiency_of_an_ideal_solar_cell_0.5_μm_thick_by_direct_absorption_percent": 2.0}, "structure": {"cell": {"a": 5.427, "b": 5.502, "c": 9.403, "beta": 125.31}, "sites": [["Na", "4e", 0.2557, 0.026, 0.7498], ["W", "2a", 0, 0, 0], ["Mo", "2d", 0.5, 0, 0.5], ["O", "4e", 0.1786, 0.0113, 0.2459], ["O", "4e", 0.2447, 0.7192, 0.0345], ["O", "4e", 0.3094, 0.2053, 0.0352]], "relaxed_in": "r²SCAN+U (U = 3 eV on W and 2.7 eV on Mo)", "starting_structure": "a calculated one from the Open Quantum Materials Database"}, "ground_state": {"method": "r²SCAN+U", "program": "dft", "energy_above_hull_meV_per_atom": 28, "magnetic_order": "antiferromagnetic"}, "notes_on_the_results": {"notes": ["Those differ slightly, which adds to the error of any difference between the runs, and can by itself fail a check.", "Every transition is moved down by 0.15 eV, which makes the least direct gap 0.60 eV, as in HSE06. The band gap in HSE06 is 0.26 eV, and without phonons nothing is absorbed between the two.", "The transition across r²SCAN+U's least direct gap is forbidden or nearly so: its Kane energy 2|p|²/m is under 0.01 eV. The first transition at that point whose mean Kane energy is 1 eV or more lies 0.64 eV higher.", "Direct absorption that is under 1 per μm, but can still matter in a thick piece, begins at the least direct gap of 0.60 eV.", "Some polarisation reaches 1 per μm at 1.08 eV, and at 1.85 eV all of them do, a spread of 0.77 eV. The first polarisation lies perpendicular to the ab plane and the last at 41° from b, 88° apart.", "Up to 8 eV, the mean ε₂, smoothed by 0.1 eV, has peaks of 6.4 at 1.3 eV, 8.9 at 2.4 eV, 3.7 at 3.8 eV and 7.4 at 4.8 eV.", "Light of 589 nm lies above the direct gap, so the index there is the real part of a complex one, which we haven't tested and which can change fast with the wavelength. The mean index doesn't rise from 656 nm to 486, where it is 3.00 and 1.67, so it has no Abbe number.", "Sunlight (AM1.5G) offers 69.0 mA/cm² above the band gap of 0.26 eV, of which a film 500 nm thick on a mirror, with no reflection at its front, absorbs 46.4 by direct transitions. With only the radiative loss of a perfect absorber with that gap, a film's efficiency would be 2.0%. With so indirect a gap a real film also absorbs with a phonon's help, as silicon does, and could be far more efficient.", "Where absorption is strong near so narrow a direct gap, a small error in that gap changes the index greatly, even at long wavelengths. So the index, the permittivity and any birefringence may be far off.", "HSE06 can hold up moments and open a false gap in a compound of a 4d or 5d metal that is really a metal, as many ruthenates and molybdates are."]}, "run_times": {"this_property": ["HSE06 single point, 2 runs (40 atoms, 16 k-points, spin-polarised): 61 to 63 s each on 32 vCPUs (AMD EPYC).", "PBEsol+U single point, 4 runs (40 atoms, 8 k-points, spin-polarised): 22 to 38 s each on 4 vCPUs (Intel Xeon), summing to 1.9 min.", "PBEsol+U search for the lowest filling of the orbitals (40 atoms, 8 k-points, spin-polarised, light settings): 7.2 min on 4 vCPUs (Intel Xeon).", "PBEsol+U single point (40 atoms, 8 k-points, spin-polarised): 6.2 min on 4 vCPUs (Intel Xeon).", "r²SCAN+U single point with independent-particle optics (40 atoms, 90 k-points, 309 bands, k·p interpolation between the k-points, spin-polarised): 2.6 min on 16 vCPUs (AMD EPYC).", "r²SCAN+U single point with independent-particle optics (40 atoms, 90 k-points, 1 k-point for the optics, 90 empty bands, spin-polarised): 2.1 min on 16 vCPUs (Intel Xeon).", "Together these used 3.4 vCPU-hours."]}}